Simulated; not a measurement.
{"formula": "Ca12P5N2", "space_group": "C2/m", "property": "relaxed structure and formation energy", "method": {"name": "r²SCAN+rVV10", "program": "dft", "known_error": "On compounds with a large volume per atom in our tests, it missed measured formation enthalpies by 0.06 eV per atom and volumes by 1.7% on average. Its competing phases and elements may have used any of our builds. Put on one zero, their energies agreed within 0.13 meV per atom in nine of ten, but about one magnetic run in fifty ended in another state."}, "notes": ["A learned potential took the relaxation's first steps, and DFT finished it. No distortion of lower symmetry was looked for, except any that an order of spins or orbitals brings, so the crystal may be unstable against one.", "The hull is built from a list of measured and predicted phases of these elements, in the same method. Most of those were relaxed by a learned potential and then loosely by DFT, which in a few left the potential's cell as it was.", "The states at the Fermi level are averaged over about 0.1 eV.", "A label such as Ca1 counts that element's sites, in the structure's order.", "The formation energy is relative to fcc Ca, black P (measured enthalpies usually start from red P or else from white P, which lies higher) and N₂ molecules.", "Our list of phases has no other structure of this formula, so none was compared."], "caution": "Some of these results are doubtful; see the notes after them.", "structure": {"cell": {"a": 15.703, "b": 7.248, "c": 8.947, "beta": 106.5}, "sites": [["Ca", "4i", 0.0043, 0, 0.3226], ["Ca", "4i", 0.499, 0, 0.315], ["Ca", "8j", 0.1511, 0.2491, 0.0729], ["Ca", "8j", 0.1629, 0.2583, 0.5836], ["P", "2a", 0, 0, 0], ["P", "4i", 0.3089, 0, 0.1511], ["P", "4i", 0.3142, 0, 0.6623], ["N", "4h", 0, 0.2464, 0.5]], "relaxed_in": "r²SCAN+rVV10", "before_relaxation": {"source": "a calculated one from the Alexandria database", "space_group": "C2/m", "cell": {"a": 15.77, "b": 7.31, "c": 9.002, "beta": 106.57}, "sites": [["Ca", "4i", 0.0041, 0, 0.3221], ["Ca", "4i", 0.4993, 0, 0.3145], ["Ca", "8j", 0.1504, 0.2502, 0.072], ["Ca", "8j", 0.1632, 0.2595, 0.5848], ["P", "2a", 0, 0, 0], ["P", "4i", 0.3081, 0, 0.1506], ["P", "4i", 0.3133, 0, 0.6612], ["N", "4h", 0, 0.245, 0.5]]}}, "values": {"formation_energy_eV_per_atom": -1.133, "energy_above_hull_meV_per_atom": 79, "cohesive_energy_eV_per_atom": 3.97, "band_gap_eV": 0.0, "states_at_fermi_level_per_eV_per_atom": 0.27, "unenhanced_sommerfeld_coefficient_mJ_per_K2_per_mol_of_atoms": 0.65, "density_g_per_cm3": 2.26, "volume_Å3_per_atom": 25.69, "magnetic_order": "ferromagnetic", "kind_of_order_is_decided_in_this_method": false, "net_moment_μB_per_formula_unit": 2.91, "dimensions_of_bonding": 3, "is_polar": false, "nearest_neighbours_Å": {"Ca–N": 2.4, "Ca–P": 2.87}, "neighbours": {"Ca1": "2 N at 2.40 Å (96° apart) and 1 P at 2.87 Å [CaN₂P, flat, with angles of 96 and 132°]", "Ca2": "2 N at 2.47 Å (96° apart) and 2 P at 2.88 and 2.93 Å [CaN₂P₂, with angles of 96, 98 and 155°]", "Ca3": "4 P (2 at 2.90, 1 at 2.91 and 1 at 2.98 Å) [CaP₄ tetrahedron, angles 98 to 124°]", "Ca4": "1 N at 2.45 Å and 3 P (1 at 2.88, 1 at 2.91 and 1 at 2.95 Å) [CaNP₃, with angles of 98 to 139°]", "P1": "6 Ca (2 at 2.87 and 4 at 2.90 Å)", "P2 and P3": "7 Ca at 2.88 to 2.98 Å", "N": "6 Ca (2 at 2.40, 2 at 2.45 and 2 at 2.47 Å)"}, "shortest_distances_of_other_pairs_Å": {"Ca–Ca": 3.21}, "lowest_mixture_of_other_formulas": [{"formula": "Ca3PN", "space_group": "Pnma", "share_of_atoms": 0.526, "formation_energy_eV_per_atom": -1.279, "structure_is_by_analogy": true}, {"formula": "Ca5P3", "space_group": "P6_3/mcm", "share_of_atoms": 0.421, "formation_energy_eV_per_atom": -1.28, "structure_is_by_analogy": true}, {"formula": "Ca", "share_of_atoms": 0.053}], "energy_above_that_mixture_meV_per_atom": 79}, "notes_on_the_results": {"notes": ["Through its 1 to 4 P and 0 to 2 N, each Ca shares edges with 1 to 5 Ca, and corners with 12 to 15 Ca (Ca–N/P–Ca 79 to 180°).", "The magnetic order is undecided, since the lowest states are too close to rank with confidence. DFT often gives a metal weak moments that the real one lacks, so this one's may not be real.", "It has no gap, as the valence and conduction bands overlap, by at least 0.44 eV."]}, "run_times": {"relaxation_and_ground_state": ["The learned potential PET-MAD, first guess at the structure, which DFT may not use (19 atoms): 15 s on 4 vCPUs (AMD EPYC).", "r²SCAN+rVV10 single point, 14 runs (19 atoms): from 11 s (30 k-points, spin-polarised) to 84 s (96 k-points, spin-polarised, light settings) on 16 vCPUs (AMD EPYC), summing to 7.6 min.", "r²SCAN+rVV10 relaxation, 2 runs (19 atoms, 96 k-points): 22 s (5 steps) and 53 s (spin-polarised, 6 steps) on 16 vCPUs (AMD EPYC).", "r²SCAN+rVV10 single point with band energies, 4 runs (19 atoms, 245 k-points, spin-polarised): from 45 s (bands at 27 k-points) to 78 s (bands at 154 k-points) on 16 vCPUs (AMD EPYC), summing to 3.6 min.", "Together these used 3.4 vCPU-hours."]}}